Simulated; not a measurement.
{"formula": "Li2PdO2", "space_group": "Immm", "property": "infrared spectrum", "method": {"name": "r²SCAN, from the harmonic vibrations at Γ and the Born charges", "program": "dft", "known_error": "In our tests of r²SCAN on 200 measured infrared and Raman lines of 41 crystals, half of the frequencies were within 1.6% and nine in ten within 7%, soft ones worst, but no intensity was compared with a measurement."}, "notes": ["By symmetry, the optical modes are 2Ag + 2B2g + 2B3g, seen in Raman spectra alone; and 2B1u + 2B2u + 2B3u, seen in infrared spectra alone.", "Only a few kinds of bond are examined in naming a mode's motion, so it may also stretch others.", "The lines are at their harmonic, transverse frequencies. Stability away from Γ wasn't calculated. Intensities are areas, averaged over directions and for a mole of the formula as it's written. A relative one has the largest as 100, and is null where symmetry forbids the line. Brackets give the direction of the field that is absorbed. Only the main shares of the kinetic energy are given.", "The remaining notes are on the crystal's structure and ground state.", "In our tests on compounds of Rh, Ir, Pd, Pt or Au with oxygen or a halogen, the gap in r²SCAN was typically 30 to 50% narrower than HSE06's, which may itself be too wide."], "values": {"infrared_active_lines": 6, "strongest_line_cm-1": 497, "its_intensity_km_per_mol": 1152, "total_intensity_km_per_mol": 2945, "highest_polar_longitudinal_frequency_cm-1": 675, "lines": [{"frequency_cm-1": 236, "symmetry": "B2u (∥ b)", "relative_intensity": 2, "raman_active": false, "kinetic_energy": "O 43%, Pd 30%, Li 27%"}, {"frequency_cm-1": 237, "symmetry": "B3u (∥ a)", "relative_intensity": 19, "raman_active": false, "kinetic_energy": "Li 89%"}, {"frequency_cm-1": 293, "symmetry": "B3g", "relative_intensity": null, "raman_active": true, "kinetic_energy": "O 89%"}, {"frequency_cm-1": 344, "symmetry": "B2g", "relative_intensity": null, "raman_active": true, "kinetic_energy": "Li 100%"}, {"frequency_cm-1": 353, "symmetry": "Ag", "relative_intensity": null, "raman_active": true, "kinetic_energy": "Li 100%"}, {"frequency_cm-1": 368, "symmetry": "B1u (∥ c)", "relative_intensity": 47, "raman_active": false, "kinetic_energy": "Li 91%"}, {"frequency_cm-1": 465, "symmetry": "B1u (∥ c)", "relative_intensity": 53, "raman_active": false, "kinetic_energy": "O 78%, Pd 22%", "motion": "stretches Pd–O"}, {"frequency_cm-1": 497, "symmetry": "B3u (∥ a)", "relative_intensity": 100, "raman_active": false, "kinetic_energy": "O 79%, Pd 19%", "motion": "stretches Pd–O"}, {"frequency_cm-1": 506, "symmetry": "B2g", "relative_intensity": null, "raman_active": true, "kinetic_energy": "O 100%", "motion": "stretches Pd–O"}, {"frequency_cm-1": 555, "symmetry": "B2u (∥ b)", "relative_intensity": 35, "raman_active": false, "kinetic_energy": "Li 64%, O 36%", "motion": "stretches Li–O"}, {"frequency_cm-1": 562, "symmetry": "Ag", "relative_intensity": null, "raman_active": true, "kinetic_energy": "O 100%", "motion": "stretches Pd–O"}, {"frequency_cm-1": 623, "symmetry": "B3g", "relative_intensity": null, "raman_active": true, "kinetic_energy": "Li 89%", "motion": "stretches Li–O"}]}, "structure": {"cell": {"a": 2.991, "b": 3.743, "c": 9.203}, "sites": [["Li", "4i", 0, 0, 0.2992], ["Pd", "2a", 0, 0, 0], ["O", "4j", 0.5, 0, 0.1509]], "relaxed_in": "r²SCAN", "starting_structure": "a measured one from the Crystallography Open Database"}, "ground_state": {"method": "r²SCAN", "program": "dft", "energy_above_hull_meV_per_atom": 0, "magnetic_order": "none"}, "notes_on_the_results": {"notes": ["The Born charges, as means over directions and each element's atoms, are 1.20 for Li, 1.45 for Pd and −1.92 for O. A line's dipole needn't follow from the mean Born charges, since their principal values run from −0.53 to 3.34 for Pd and from −2.77 to −0.83 for O."]}, "run_times": {"this_property": ["r²SCAN DFPT Γ-point phonons, permittivity and Born charges with their ground state (5 atoms, 320 k-points, further k-points of its own for the field's response): 16 s on 16 vCPUs (AMD EPYC)."]}}